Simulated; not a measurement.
{"formula": "Ba2YNbO6", "space_group": "I4/m", "property": "Seebeck coefficient against doping and temperature", "of": {"carriers": "holes"}, "method": {"name": "Boltzmann equation at a constant relaxation time, on HSE06's bands with spin–orbit coupling, as our own script fitted them to its levels and r²SCAN's", "program": "The DFT code and BoltzTraP2 26.3.1", "known_error": "In our only tests with gaps over 1 eV in r²SCAN, on three oxides and TiCoSb, whose gaps reach 2.2 eV, it fell short of all 14 measured coefficients, typically by a third."}, "notes": ["BoltzTraP2 interpolated the bands from 479 k-points that symmetry leaves distinct, and misses further points near the edges by about 1 meV.", "Each mass is that of one parabolic band with as many holes and the same conductivity or Seebeck coefficient.", "The values without an axis are for grains of all orientations side by side.", "While one sign of carrier conducts, the coefficient depends on how the relaxation time changes with energy, and not on its length. The second set of values has scattering in proportion to the density of states, which in doped crystals missed measurements by more, nearly always falling short, and sometimes had the wrong sign.", "Doping only moves the Fermi level in the static crystal's bands, which is crude at 10²¹ per cm³. Phonon drag and polarons are left out, and whether the crystal can be so doped or so heated isn't calculated.", "The remaining notes are on the crystal's structure and ground state.", "In a wide-gap oxide of Ti, V, Nb, Ta, Mo or W, the gap in r²SCAN is typically 0 to 15% below the measured edge of absorption, by our tests."], "caution": "Some of these results are doubtful; see the notes after them.", "structure": {"cell": {"a": 5.964, "c": 8.486}, "sites": [["Ba", "4d", 0, 0.5, 0.25], ["Y", "2a", 0, 0, 0], ["Nb", "2b", 0, 0, 0.5], ["O", "4e", 0, 0, 0.2643], ["O", "8h", 0.2375, 0.2917, 0]], "relaxed_in": "r²SCAN", "starting_structure": "a guess, made by putting other elements into another crystal's structure, and relaxing or resizing it with learned potentials"}, "values": {"net_doping_per_cm3": [1e+18, 1e+19, 1e+20, 1e+21], "seebeck_coefficient_microvolt_per_K": {"300 K": [766, 568, 370, 174], "600 K": [827, 629, 431, 233], "900 K": [861, 662, 464, 266]}, "seebeck_coefficient_with_scattering_by_density_of_states_microvolt_per_K": {"300 K": [747, 549, 351, 159], "600 K": [811, 613, 414, 217], "900 K": [843, 644, 446, 248]}, "seebeck_coefficient_by_axis_microvolt_per_K": {"a": {"300 K": [772, 574, 376, 181], "600 K": [835, 636, 438, 240], "900 K": [867, 668, 470, 272]}, "c": {"300 K": [758, 560, 362, 165], "600 K": [816, 618, 420, 222], "900 K": [851, 652, 454, 256]}}, "conductivity_over_relaxation_time_1e18_per_ohm_m_s": {"300 K": [0.012, 0.12, 1.2, 12], "600 K": [0.011, 0.11, 1.1, 11], "900 K": [0.0098, 0.098, 0.98, 9.6]}, "conductivity_over_relaxation_time_by_axis_1e18_per_ohm_m_s": {"a": {"300 K": [0.01, 0.1, 1.0, 10], "600 K": [0.0099, 0.099, 0.99, 9.9], "900 K": [0.0093, 0.093, 0.93, 9.1]}, "c": {"300 K": [0.015, 0.15, 1.5, 14], "600 K": [0.013, 0.13, 1.3, 12], "900 K": [0.011, 0.11, 1.1, 11]}}, "fermi_level_below_the_valence_band_top_eV": {"300 K": [-0.17, -0.11, -0.05, 0.02], "600 K": [-0.39, -0.27, -0.15, -0.02], "900 K": [-0.62, -0.45, -0.27, -0.08]}, "conductivity_mass_in_electron_masses": {"300 K": [2.4, 2.4, 2.4, 2.4], "600 K": [2.6, 2.6, 2.6, 2.6], "900 K": [2.9, 2.9, 2.9, 2.9]}, "seebeck_mass_in_electron_masses": {"300 K": [8.3, 8.3, 8.2, 7.7], "600 K": [6.6, 6.6, 6.6, 6.4], "900 K": [5.7, 5.7, 5.7, 5.5]}, "highest_power_factor_over_relaxation_time_1e10_W_per_m_K2_s": {"300 K": 35, "600 K": 58, "900 K": 68}, "doping_at_that_power_factor_per_cm3": {"300 K": 1e+21, "600 K": 1e+21, "900 K": 1e+21}, "seebeck_coefficient_at_that_power_factor_microvolt_per_K": {"300 K": 174, "600 K": 233, "900 K": 266}, "gap_of_these_bands_eV": 4.58}, "ground_state": {"method": "r²SCAN", "program": "dft", "energy_above_hull_meV_per_atom": 0, "magnetic_order": "none"}, "notes_on_the_results": {"notes": ["The bands are r²SCAN's, corrected by a fit to HSE06's own levels at 54 k-points. Near the edges the fit misses a point that is left out of it by about 2 meV, on average.", "The bands have a gap of 4.58 eV, against a gap of 3.60 eV in r²SCAN with spin–orbit coupling.", "Within 0.3 eV of their top, the valence bands have maxima at the zone-boundary point k = (0, 0, 1) (one valley), at Γ (one valley), at Γ (one valley, 0.02 eV lower), at a point near k = (0, 0, 0.19) (one valley, 0.11 eV lower) and further off at other points. Here k is in the reciprocal axes of the conventional cell. Valleys with a barrier of under 15 meV between them count as one.", "The highest power factor is sought among the dopings of 10¹⁷ to 10²¹ per cm³ that give the coefficient the carriers' own sign, and leave the Fermi level within 0.5 eV of the gap. At 300, 600 and 900 K it is still rising at one of those limits."]}, "run_times": {"this_property": ["r²SCAN+SOC single point with band energies, 5 runs (10 atoms, 4×4×4 k-mesh): from 12 s (bands at 39 k-points) to 23 s (bands at 130 k-points) on 16 vCPUs (AMD EPYC), summing to 92 s.", "r²SCAN+SOC single point with band energies, 3 runs (10 atoms, 4×4×4 k-mesh): from 22 s (bands at 4 k-points) to 24 s (bands at 6 k-points) on 4 vCPUs (Intel Xeon), summing to 68 s.", "Gaussian-process model of a hybrid's correction to the bands, 3 runs: 4 to 5 s each on 4 vCPUs (Intel Xeon), summing to 13 s.", "HSE06+SOC single point with band energies, 2 runs (10 atoms, 3×3×3 k-mesh, light settings): 48 s (bands at 28 k-points) and 91 s (bands at 20 k-points) on 16 vCPUs.", "BoltzTraP2, band interpolation and Boltzmann transport (10 atoms, 12 bands, 479 irreducible k-points): 7 s on 4 vCPUs (AMD EPYC).", "BoltzTraP2, band interpolation and search for valleys (10 atoms, 12 bands, 479 irreducible k-points): 4 s on 4 vCPUs (AMD EPYC).", "Together these used 68 vCPU-minutes."]}}